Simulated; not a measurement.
{"molecule": "Ru(PF3)2", "what": "The cross section and rate for the ionisation of bis(trifluorophosphine)ruthenium by electrons, with its polarisability, in the gas", "formula": "F6P2Ru", "ligands": {"PF3": "trifluorophosphine"}, "about": "Each species is calculated as one molecule in vacuum, in its lowest form found. Molecules are chosen to fill series, and some have never been made.", "series": ["The ions of M(PF3)2, in the gas", "The ions of RuL2 (L neutral), in the gas", "The ions of RuHₙ(PF3)2, in the gas", "The ions of Ru(CO)₂₋ₙ(PF3)ₙ, in the gas", "The ions of Ru(PF3)ₙ, in the gas"], "method": {"structure": "The lowest form found of the neutral, a triplet, from starts that the learned potential OrbMol-v2 proposed. It was relaxed in ωB97X-D3(BJ), in PySCF.", "cross_section": "The binary-encounter-Bethe (BEB) model of Kim and Rudd (Phys. Rev. A 50, 3954), a formula with no fitted constant, on the binding and kinetic energies of Hartree–Fock orbitals from PySCF 2.15.1. Those are in def2-TZVP. The level with the largest share (97%) of the orbital that ωB97X-D3(BJ)'s ion lacks is moved to ωB97M-V's vertical ionisation energy, as is any that lies above that, and the others keep Hartree–Fock's energies, which are often too deep. The rates depend strongly on those levels, so they're rougher than the peak. It's the total over all the ions that a collision gives, but leaves out excitation followed by autoionisation. Orbitals of like energies are listed together. Atoms beyond Ne have that basis uncontracted, and SBKJC core potentials, after Huo and Kim (Chem. Phys. Lett. 319, 576). Ionisation from those cores is left out.", "on_G₀W₀'s_levels": "The same sum, on ωB97X-D3(BJ)'s orbitals in that basis, with their binding energies from PySCF's G₀W₀ (density-fitted, by analytic continuation), and with no level moved. Each estimates a band of the photoelectron spectrum, without spin–orbit coupling, though beyond about 20 eV a real band often breaks up into satellites. Levels that DFT puts deeper than 40 eV only keep DFT's energies, and are marked so. A level's make-up is Löwdin's, in the free atoms' orbitals. Each spin has levels of its own, which only roughly stand for the ion's multiplets.", "dipole_and_polarisability": "ωB97M-V without its VV10 term, in PySCF, with all electrons in x2c-TZVPPall and diffuse functions. The polarisability is the electronic part alone, from the dipole in small static fields."}, "checks_against_measurements": ["On 1 measured peak cross section of a transition metal's compound, BEB on Hartree–Fock's levels is off by 0.30 Å² (2.0%), but that is too few to judge. BEB on G₀W₀'s levels is off by 9.7%.", "The rates, and the cross sections away from the peak, aren't checked.", "On 23 measured first photoelectron bands of transition metals' compounds (mostly closed shells), G₀W₀ is off by a mean of 0.25 eV (2.6%) and at most 0.7 eV, which passes the limit of 5% that was set beforehand. Their deeper levels aren't checked.", "On 16 measured polarisabilities (of hydrides, halides, three metallocenes and OsO4), ωB97M-V is off by a mean of 0.31 Å³ (3.6%), which passes the limit of 6% that was set beforehand, as do its trends. It had no case like this one, so this counts as unchecked."], "doubts": ["Some of these results are doubtful; see the notes after them."], "vertical_ionisation_energy_eV": {"ωB97M-V": 7.7, "PBE0-D3(BJ)": 7.79, "r²SCAN-D4": 7.74, "B2GP-PLYP-D3(BJ)": 7.89}, "Hartree–Fock_orbitals_[binding_eV,kinetic_eV,electrons]": [[8.6, 49.9, 1, "moved to the ionisation energy"], [10.2, 58.5, 3], [10.9, 57.4, 1], [11.3, 62.5, 2], [11.6, 58.3, 1], [13.9, 47.9, 1], [14.5, 48.2, 1], [15.3, 54.7, 2], [18.0, 90.4, 6], [18.3, 88.1, 6], [19.5, 81.5, 8], [20.8, 68.5, 4], [21.4, 74.4, 8], [24.9, 62.5, 4], [44.3, 104.8, 8], [45.8, 92.8, 4], [57.5, 59.5, 3], [61.2, 59.3, 3], [85.1, 37.0, 1], [88.1, 36.8, 1], [716.5, 1013.4, 12]], "BEB_cross_section_Å²": {"8 eV": 0.0256, "10 eV": 0.212, "12 eV": 0.713, "15 eV": 1.74, "20 eV": 3.64, "30 eV": 8.1, "50 eV": 12.8, "70 eV": 14.6, "100 eV": 15.4, "200 eV": 13.7, "500 eV": 8.87, "1000 eV": 5.6}, "its_peak": {"eV": 103, "Å²": 15.4}, "BEB_rate_coefficient_for_Maxwellian_electrons_m³_per_s": {"kT = 2 eV": {"value": 3.9e-16, "with_the_methods'_highest_and_lowest_ionisation_energies": [3.6e-16, 3.9e-16]}, "kT = 3 eV": {"value": 2.6e-15, "with_the_methods'_highest_and_lowest_ionisation_energies": [2.5e-15, 2.6e-15]}, "kT = 5 eV": {"value": 1.5e-14, "with_the_methods'_highest_and_lowest_ionisation_energies": [1.5e-14, 1.5e-14]}, "kT = 10 eV": {"value": 8.3e-14, "with_the_methods'_highest_and_lowest_ionisation_energies": [8.3e-14, 8.3e-14]}}, "on_G₀W₀'s_levels": {"G₀W₀_levels_[binding_eV,kinetic_eV,electrons,make-up]": [[7.7, 53.0, 1, "43% Ru 4d, 21% P 3s"], [8.8, 60.9, 2, "90% Ru 4d"], [9.4, 58.9, 2, "78% Ru 4d"], [9.6, 62.2, 2, "91% Ru 4d"], [10.1, 59.5, 1, "83% Ru 4d"], [13.0, 57.0, 2, "39% F 2p"], [13.5, 59.7, 1, "42% F 2p, 20% Ru 4d"], [13.5, 61.7, 1, "43% Ru 4d, 33% F 2p"], [15.4, 92.9, 4, "100% F 2p"], [15.8, 88.9, 8, "97% F 2p"], [17.0, 81.7, 8, "98% F 2p"], [18.2, 63.3, 4, "74% F 2p"], [19.0, 74.9, 8, "82% F 2p"], [22.2, 62.4, 4, "57% F 2p, 25% P 3s"], [37.8, 105.5, 8, "88% F 2s"], [39.3, 90.2, 4, "75% F 2s"], [52.0, 59.9, 3, "99% Ru 4p", "DFT's"], [53.4, 59.9, 3, "99% Ru 4p", "DFT's"], [76.1, 37.3, 2, "97% Ru 4s", "DFT's"], [674.6, 1012.8, 12, "100% F 1s", "DFT's"]], "BEB_cross_section_Å²": {"8 eV": 0.0286, "10 eV": 0.442, "12 eV": 1.33, "15 eV": 2.68, "20 eV": 5.61, "30 eV": 11.0, "50 eV": 16.2, "70 eV": 18.2, "100 eV": 18.7, "200 eV": 16.4, "500 eV": 10.4, "1000 eV": 6.55}, "its_peak": {"eV": 96, "Å²": 18.7}, "BEB_rate_coefficient_for_Maxwellian_electrons_m³_per_s": {"kT = 2 eV": 6.5e-16, "kT = 3 eV": 4.1e-15, "kT = 5 eV": 2.3e-14, "kT = 10 eV": 1.1e-13}, "agreement": "Its first level, at 7.66 eV, is 1% below ωB97M-V's vertical ionisation energy. Its peak is 22% above that on Hartree–Fock's levels, and its rate at kT = 3 eV is 60% above theirs."}, "in_ωB97M-V": {"dipole_moment_D": 3.84, "mean_polarisability_Å³": 12.7}, "atoms_in_ωB97X-D3(BJ)_Å": "Ru 0.000 0.000 0.000; F -2.179 -2.496 -0.393; P -1.120 -1.521 -1.039; F -0.296 -2.624 -1.794; F -2.000 -1.061 -2.256; F 0.833 0.512 -3.038; P 1.412 0.378 -1.585; F 2.400 1.606 -1.671; F 2.469 -0.742 -1.894", "notes_on_the_results": {"doubts": ["The methods disagree on the spin of Ru(PF3)2: the singlet is lower in r²SCAN-D4 and B2GP-PLYP-D3(BJ), by up to 0.31 eV. The relaxed Ru(PF3)2 is taken as the triplet in every method."]}, "run_times": ["ωB97X-D3(BJ) relaxations of a neutral species, with its vibrations, and its single points in four functionals and with spin–orbit coupling, and its ions at that structure, its Hartree–Fock orbitals and its dipole in small fields, in PySCF (9 atoms): 1,914 s on 8 vCPUs (AMD EPYC).", "ωB97X-D3(BJ) single points of a neutral and its cation, with the neutral's Hartree–Fock orbitals and G0W0 levels, in PySCF (9 atoms): 315 s on 8 vCPUs (Intel Xeon)."]}